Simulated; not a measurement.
{"formula": "Gd(NO3)3·6H2O", "space_group": "P-1", "property": "band gap", "method": {"name": "HSE06, without phonons or spin–orbit coupling", "program": "dft", "known_error": "In our tests on crystals of molecules or rare-gas atoms, HSE06's gap was 2 to 4.6 eV narrower than our G₀W₀'s and 3.8 narrower than one measured band gap, though 0.3 above one edge of absorption."}, "notes": ["The nitrate ion also absorbs light near 4.1 eV, by an excitation within the ion, which a band gap leaves out (in water at 303 nm: Holliman et al., 2017, Sci. Rep. 7, 11105).", "HSE06 with spin–orbit coupling isn't set up here for magnets.", "Coordinates of k are in the reciprocal axes of the conventional cell.", "The remaining notes are on the crystal's structure and ground state.", "r²SCAN+rVV10 can choose the wrong magnetic order, or give one to a crystal that really has none."], "caution": "The crystal's structure or ground state is in some doubt; see the notes after the results.", "values": {"band_gap_eV": 5.4, "gap_type": "direct", "valence_top_at": "zone-boundary point k = (0, 0.5, 0)", "conduction_bottom_at": "zone-boundary point k = (0, 0.5, 0)", "least_direct_gap_eV": 5.4, "band_gap_with_spin_orbit_eV": null}, "structure": {"cell": {"a": 6.544, "b": 8.873, "c": 11.466, "alpha": 70.6, "beta": 89.46, "gamma": 69.67}, "sites": [["N", "2i", 0.078, 0.16, 0.0054], ["N", "2i", 0.0802, 0.1782, 0.6794], ["N", "2i", 0.1842, 0.2642, 0.3157], ["H", "2i", 0.1851, 0.5363, 0.9949], ["H", "2i", 0.2218, 0.5219, 0.4916], ["H", "2i", 0.2256, 0.8359, 0.4383], ["H", "2i", 0.2745, 0.8294, 0.8896], ["H", "2i", 0.3089, 0.7245, 0.1601], ["H", "2i", 0.3742, 0.6823, 0.6352], ["H", "2i", 0.3901, 0.6726, 0.7765], ["H", "2i", 0.3783, 0.8845, 0.1139], ["H", "2i", 0.3871, 0.3633, 0.0254], ["H", "2i", 0.4275, 0.3505, 0.552], ["H", "2i", 0.3969, 0.903, 0.4712], ["H", "2i", 0.451, 0.8766, 0.8102], ["Gd", "2i", 0.1972, 0.4156, 0.7711], ["O", "2i", -0.0006, 0.0791, 0.0913], ["O", "2i", 0.0442, 0.0783, 0.6378], ["O", "2i", 0.047, 0.7003, 0.0778], ["O", "2i", 0.0611, 0.6732, 0.3374], ["O", "2i", 0.0812, 0.328, 0.392], ["O", "2i", 0.1116, 0.3448, 0.2012], ["O", "2i", 0.2607, 0.1385, 0.7421], ["O", "2i", 0.2779, 0.1091, 0.9965], ["O", "2i", 0.2747, 0.4561, 0.9578], ["O", "2i", 0.3076, 0.4411, 0.5703], ["O", "2i", 0.3481, 0.1319, 0.3491], ["O", "2i", 0.3799, 0.6087, 0.7222], ["O", "2i", 0.3702, 0.798, 0.4848], ["O", "2i", 0.42, 0.7798, 0.8658], ["O", "2i", 0.4268, 0.7641, 0.1677]], "relaxed_in": "r²SCAN+rVV10", "starting_structure": "a measured one from the Crystallography Open Database"}, "ground_state": {"method": "r²SCAN+rVV10", "program": "dft", "energy_above_hull_meV_per_atom": 0, "band_gap_eV": 3.88, "magnetic_order": "ferromagnetic", "kind_of_order_is_decided_in_this_method": false}, "notes_on_the_results": {"notes": ["Both edges belong to the majority spin.", "The remaining notes are on the crystal's structure and ground state.", "Its volume ends 5% smaller than in the measured structure from which it began. The calculation leaves out thermal and zero-point expansion.", "The magnetic order is undecided, since the lowest states are too close to rank with confidence."]}, "run_times": {"this_property": ["HSE06 single point with band energies (62 atoms, 12 k-points, bands at 6 k-points, spin-polarised): 84 s on 16 vCPUs (Intel Xeon)."]}}